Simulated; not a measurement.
{"formula": "Ba2Ca2BiAsO", "space_group": "I4mm", "property": "Seebeck coefficient against doping and temperature", "of": {"carriers": "holes"}, "method": {"name": "Boltzmann equation at a constant relaxation time, on HSE06's bands with spin–orbit coupling, as our own script fitted them to its levels and r²SCAN's", "program": "The DFT code and BoltzTraP2 26.3.1", "known_error": "In our tests on 16 doped crystals with gaps under 1 eV in r²SCAN, it missed 66 measured coefficients by 20 μV/K in the median, and nine in ten by under 70. Our checks add no k-points between the lines that a note describes, so a value can occasionally be off by several times what they show, above all where many bands cross near an edge, as in a supercell."}, "notes": ["The undoped values hang on the gap, and the coefficient above all on the assumption that electrons and holes have the same relaxation time. At 300 K they hold only for a perfect crystal, since a real one's defects can outnumber so few carriers.", "Each mass is that of one parabolic band with as many holes and the same conductivity or Seebeck coefficient. Those are of the holes alone, and count the undoped crystal's own among them.", "While one sign of carrier conducts, the coefficient depends on how the relaxation time changes with energy, and not on its length. The second set of values has scattering in proportion to the density of states, which in doped crystals missed measurements by more, nearly always falling short, and sometimes had the wrong sign.", "The highest power factor is sought among the dopings of 10¹⁷ to 10²¹ per cm³ that give the coefficient the carriers' own sign, and leave the Fermi level within 0.5 eV of the gap.", "Doping only moves the Fermi level in the static crystal's bands, which is crude at 10²¹ per cm³. Phonon drag and polarons are left out, and whether the crystal can be so doped or so heated isn't calculated.", "The remaining notes are on the crystal's structure and ground state.", "The ground state's two gaps alone don't show whether spin–orbit coupling has inverted the bands.", "Without spin–orbit coupling, the gap in r²SCAN+rVV10 of a compound of Pb, Bi or Po can be far wider than the real one, as it is in PbTe and Bi₂Te₃.", "With spin–orbit coupling a gap in r²SCAN+rVV10 is usually too narrow, unless the bands are inverted, so it needn't be nearer the real one than the gap without."], "caution": "Some of these results are doubtful; see the notes after them.", "values": {"net_doping_per_cm3": [1e+18, 1e+19, 1e+20, 1e+21], "seebeck_coefficient_microvolt_per_K": {"300 K": [370, 188, 53, null], "600 K": [360, 269, 99, null], "900 K": [63, 268, 135, null]}, "seebeck_coefficient_with_scattering_by_density_of_states_microvolt_per_K": {"300 K": [302, 125, 32, null], "600 K": [248, 211, 63, null], "900 K": [-33, 194, 90, null]}, "seebeck_coefficient_by_axis_microvolt_per_K": {"a": {"300 K": [371, 188, 53, null], "600 K": [364, 270, 99, null], "900 K": [72, 271, 135, null]}, "c": {"300 K": [325, 132, null, null], "600 K": [23, null, null, null], "900 K": [-279, null, null, null]}}, "conductivity_over_relaxation_time_1e18_per_ohm_m_s": {"300 K": [0.13, 1.2, 8.8, null], "600 K": [0.13, 1.0, 8.1, null], "900 K": [0.44, 0.95, 7.3, null]}, "conductivity_over_relaxation_time_by_axis_1e18_per_ohm_m_s": {"a": {"300 K": [0.19, 1.8, 13, null], "600 K": [0.19, 1.5, 12, null], "900 K": [0.65, 1.4, 11, null]}, "c": {"300 K": [0.0061, 0.05, null, null], "600 K": [0.0052, null, null, null], "900 K": [0.033, null, null, null]}}, "undoped_seebeck_coefficient_microvolt_per_K": {"300 K": -17, "600 K": -9, "900 K": -6}, "undoped_seebeck_coefficient_with_scattering_by_density_of_states_microvolt_per_K": {"300 K": -245, "600 K": -138, "900 K": -84}, "undoped_seebeck_coefficient_by_axis_microvolt_per_K": {"a": {"300 K": 0, "600 K": 4, "900 K": 2}, "c": {"300 K": -488, "600 K": -371, "900 K": -295}}, "undoped_conductivity_over_relaxation_time_1e18_per_ohm_m_s": {"300 K": 0.00059, "600 K": 0.072, "900 K": 0.44}, "undoped_conductivity_over_relaxation_time_by_axis_1e18_per_ohm_m_s": {"a": {"300 K": 0.00085, "600 K": 0.1, "900 K": 0.64}, "c": {"300 K": 6.3e-05, "600 K": 0.0073, "900 K": 0.039}}, "undoped_carriers_of_each_sign_per_cm3": {"300 K": 2100000000000000.0, "600 K": 3.3e+17, "900 K": 2.4e+18}, "fermi_level_below_the_valence_band_top_eV": {"300 K": [-0.04, 0.03, 0.16, null], "600 K": [-0.15, -0.03, 0.15, null], "900 K": [-0.2, -0.1, 0.12, null]}, "conductivity_mass_in_electron_masses": {"300 K": [0.22, 0.23, 0.32, null], "600 K": [0.27, 0.28, 0.35, null], "900 K": [0.32, 0.33, 0.39, null]}, "seebeck_mass_in_electron_masses": {"300 K": [0.38, 0.4, 0.38, null], "600 K": [0.4, 0.4, 0.38, null], "900 K": [0.39, 0.39, 0.38, null]}, "highest_power_factor_over_relaxation_time_1e10_W_per_m_K2_s": {"300 K": 4.6, "600 K": 9.7, "900 K": 14}, "doping_at_that_power_factor_per_cm3": {"300 K": 2e+19, "600 K": 4e+19, "900 K": 7e+19}, "seebeck_coefficient_at_that_power_factor_microvolt_per_K": {"300 K": 139, "600 K": 165, "900 K": 165}, "gap_of_these_bands_eV": 0.39}, "structure": {"cell": {"a": 4.805, "c": 17.483}, "sites": [["Ba", "2a", 0, 0, 0], ["Ba", "2a", 0, 0, 0.3368], ["Ca", "4b", 0, 0.5, 0.1577], ["Bi", "2a", 0, 0, 0.7905], ["As", "2a", 0, 0, 0.5391], ["O", "2a", 0, 0, 0.1545]], "relaxed_in": "r²SCAN+rVV10", "starting_structure": "a calculated one from the Open Quantum Materials Database"}, "ground_state": {"method": "r²SCAN+rVV10", "program": "dft", "energy_above_hull_meV_per_atom": 13, "magnetic_order": "none"}, "notes_on_the_results": {"notes": ["The bands are r²SCAN's, corrected by a fit to HSE06's own levels at 49 k-points. Near the edges the fit misses a point that is left out of it by about 1 meV, on average.", "The bands have a gap of 0.39 eV, against a gap of 0.24 eV in r²SCAN with spin–orbit coupling. HSE06 was made self-consistent on a thin k-mesh, which can widen a narrow gap by about 0.05 eV.", "Within 0.3 eV of their top, the valence bands have maxima at the zone-boundary point k = (0, 0, 1) (one valley). Here k is in the reciprocal axes of the conventional cell. Valleys with a barrier of under 15 meV between them count as one. Where two bands cross, the interpolation can make the crossing look like a valley.", "The sums count the calculated bands' states within 1.2 eV of the band edges, with BoltzTraP2's limit on the Fermi function's argument (fd._FD_XMAX) set to 60. For the second set, our script finds the mean squared velocity at each energy in bins of 0.005 meV, on up to eight randomly shifted k-meshes.", "BoltzTraP2 interpolated the bands from 142 k-points that symmetry leaves distinct, and misses further points near the edges by about 1 meV. The crystal's lattice planes lie up to 8.7 Å apart, so each k-point near a band edge was put on a line of 12 across the zone, at right angles to those planes. As a check, the sums were repeated with lines of half as many, and with a Fourier series that is smoother from one line to the next, each time with other random shifts. That changes the given tables of Seebeck coefficients and conductivities by 4% or less, with a coefficient's size taken as at least 86 μV/K and at most 500. The values along an axis are null wherever it conducts under 2% as well as the best, since the fit's errors of a few meV can exceed the bands' own dispersion along it.", "The undoped crystal's own electrons and holes change the coefficient by 10 μV/K or more up to 10¹⁸ per cm³ at 600 K and up to 10¹⁹ at 900 K, and the second set's often at heavier doping and lower temperature too. Those values hang on the gap, and on giving electrons and holes the same relaxation time.", "A Seebeck coefficient is also null where the Fermi level would lie over 0.5 eV beyond the gap, which wasn't calculated.", "The values without an axis are for grains of all orientations side by side. It can conduct under 5% as well along c as it does at best, so the coefficient there is of little use, and a few carriers of the other sign can set it."]}, "run_times": {"this_property": ["r²SCAN single point, 2 runs (7 atoms): 8 s (75 k-points) and 14 s (243 k-points) on 4 vCPUs (AMD EPYC).", "r²SCAN single point with band energies, 6 runs (7 atoms, 147 k-points): from 8 s (bands at 6 k-points) to 66 s (bands at 66 k-points) on 4 vCPUs (AMD EPYC), summing to 2.1 min.", "r²SCAN+SOC single point with band energies, 4 runs (7 atoms, 100 k-points): from 8 s (bands at 30 k-points) to 25 s (bands at 15 k-points) on 16 vCPUs, summing to 51 s.", "r²SCAN+SOC single point with band energies (7 atoms, 100 k-points, bands at 6 k-points): 36 s on 4 vCPUs (Intel Xeon).", "Gaussian-process model of a hybrid's correction to the bands, 3 runs: 1 to 2 s each on 4 vCPUs (Intel Xeon), summing to 4 s.", "HSE06+SOC single point with band energies, 2 runs (7 atoms, 25 k-points, light settings): 2.8 min (bands at 24 k-points) and 3.5 min (bands at 19 k-points) on 16 vCPUs (Intel Xeon).", "r²SCAN+SOC single point with band energies (7 atoms, 100 k-points, bands at 49 k-points): 46 s on 16 vCPUs (Intel Xeon).", "BoltzTraP2, band interpolation and Boltzmann transport, 3 runs (7 atoms, 10 bands): from 17 s to 24 s (both of those: 142 irreducible k-points) on 4 vCPUs (AMD EPYC), summing to 64 s.", "BoltzTraP2, band interpolation and search for valleys (7 atoms, 10 bands, 99 irreducible k-points): 7 s on 4 vCPUs (AMD EPYC).", "Together these used 2.4 vCPU-hours."]}}